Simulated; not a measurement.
{"formula": "Cu8GeS6", "space_group": "Pmn2_1", "property": "effective masses", "method": {"name": "r²SCAN without spin–orbit coupling or phonons, as the bare bands' conductivity masses, averaged over each edge's carriers at 300 K", "program": "The DFT code and BoltzTraP2 26.3.1"}, "notes": ["A carrier's mass is the harmonic mean over directions.", "The distance to the next band is the least at one k-point, among the states within 0.1 eV of the edge.", "The remaining notes are on the crystal's structure and ground state.", "r²SCAN puts Cu's and Ag's filled d levels too high, so such a compound's gap is typically 0.6 to 1.1 eV too narrow, and can close."], "caution": "Some of these results are doubtful; see the notes after them.", "values": {"electron_mass_mₑ": 0.31, "electron_masses_by_direction_mₑ": {"along a": 0.3, "along c": 0.3, "along b": 0.32}, "electron_density_of_states_mass_mₑ": 0.28, "effective_density_of_conduction_states_at_300_K_per_cm3": 3.7e+18, "conduction_bottom_at": "Γ", "distance_to_the_next_conduction_band_eV": 0.16, "hole_mass_mₑ": 1.8, "hole_masses_by_direction_mₑ": {"along c": 1.3, "along b": 1.7, "along a": 2.9}, "hole_density_of_states_mass_mₑ": 1.6, "effective_density_of_valence_states_at_300_K_per_cm3": 5.1e+19, "valence_top_at": "Γ", "distance_to_the_next_valence_band_eV": 0.1}, "structure": {"cell": {"a": 7.007, "b": 6.947, "c": 9.765}, "sites": [["Cu", "2a", 0, 0.1096, 0], ["Cu", "2a", 0, 0.1993, 0.4339], ["Cu", "4b", 0.208, 0.6239, 0.8316], ["Cu", "4b", 0.2348, 0.665, 0.1076], ["Cu", "4b", 0.205, 0.0188, 0.2298], ["Ge", "2a", 0, 0.7482, 0.4828], ["S", "2a", 0, 0.2784, 0.2153], ["S", "2a", 0, 0.512, 0.6352], ["S", "2a", 0, 0.7776, 0.9808], ["S", "2a", 0, 1.0043, 0.6155], ["S", "4b", 0.2396, 0.258, 0.8597]], "relaxed_in": "r²SCAN", "starting_structure": "a measured one from the Crystallography Open Database"}, "ground_state": {"method": "r²SCAN", "program": "dft", "energy_above_hull_meV_per_atom": 71, "magnetic_order": "none"}, "notes_on_the_results": {"notes": ["The gap of these bands, 0.99 eV, is well under HSE06's with spin–orbit coupling, 1.80, so their edges may be other states than the real ones, or have other shapes."], "on_the_method": {"known_error": "These bands' gap is far from HSE06's, which our tests don't cover, and a light band's mass can then be off by a factor of two or more."}}, "run_times": {"this_property": ["r²SCAN single point with band energies, 6 runs (30 atoms, 72 k-points): from 38 s (bands at 30 k-points) to 4.1 min (bands at 320 k-points) on 16 vCPUs (AMD EPYC), summing to 13 min.", "BoltzTraP2, band interpolation and Boltzmann transport (30 atoms, 8 bands, 432 irreducible k-points): 9 s on 4 vCPUs (Intel Xeon).", "Together these used 3.5 vCPU-hours."]}}